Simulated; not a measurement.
{"formula": "Tl4Ca3F10", "space_group": "I4/mmm", "property": "orbital make-up of the electronic states", "method": {"name": "r²SCAN, with Löwdin's projections of the states", "program": "our DFT code", "known_error": "In our tests on 61 crystals, our DFT code and VASP agreed within 0.05 eV on a centre and 1 point on a share nine times in ten, but another choice of orbitals often changes a share by 10 to 60% of itself, and typically moves a centre by 0.1 eV, or by 0.3 for an early metal's d and 0.7 for a metal's p."}, "notes": ["Our DFT code projects the states on free atoms' orbitals, made orthogonal by Löwdin's method, and our own script averages over energy, so counts and shares are approximate.", "A shell's centre is the mean energy of the middle 80% of its filled states, over all its element's atoms, and its marks are the means around their 10% and 90% points. Its count includes its share of the bonds, so a formally empty shell has one too.", "What a shell has below the lowest energy that is counted, as in the 2s bands of N, O and F, is left out, so its count can be short.", "Energies are from the valence-band top, and states are counted down to −12 eV, or −17 for Tl 6s. A shell may have gaps between its marks, so its centre is a mean and needn't be a level. Weight in a distant band can pull a mark far out, and the centre too.", "The shares of the highest filled and the lowest empty state are means over any states that are degenerate with them. Those within 0.3 eV can differ, since a flatter band nearby can outweigh that state.", "The rest of the states lies in shells that aren't named, such as most elements' outer s, or in no orbital, as between the atoms. Most metals' empty p shells aren't projected on, so their neighbours' counts and shares take in part of that weight.", "The empty d shell of Ca is projected on for the shares, and not for the counts.", "The d shell of Ca is wide enough to take in part of the neighbours' states, so its weight in the filled states can be too high.", "These states are calculated without spin–orbit coupling, which would split Tl 6p.", "The remaining notes are on the crystal's structure and ground state.", "Without spin–orbit coupling, the gap in r²SCAN of a halide of Tl or Pb is typically about 10% too narrow.", "With spin–orbit coupling a gap in r²SCAN is usually too narrow, so it needn't be nearer the real one than the gap without."], "values": {"filled_shells": {"Tl 6s": {"electrons_per_atom": 1.9, "centre_eV": -2.21, "lower_mark_eV": -3.8, "upper_mark_eV": -0.2}, "Tl 6p": {"electrons_per_atom": 0.4, "centre_eV": -2.36, "lower_mark_eV": -3.6, "upper_mark_eV": -1.4}, "F 2p": {"electrons_per_atom": 5.7, "centre_eV": -1.96, "lower_mark_eV": -2.9, "upper_mark_eV": -1.2}}, "shares_within_0.3_eV_of_the_valence_band_top_percent": {"F 2p": 52, "Tl 6s": 45, "Tl 6p": 1, "Ca 3d": 1, "the rest": 1}, "shares_within_0.3_eV_of_the_conduction_band_bottom_percent": {"Tl 6p": 82, "F 2p": 4, "Ca 3d": 2, "Tl 6s": 1, "the rest": 10}, "shares_of_the_highest_filled_state_percent": {"F 2p": 54, "Tl 6s": 45, "Tl 6p": 1, "the rest": 1}, "shares_of_the_lowest_empty_state_percent": {"Tl 6p": 82, "Ca 3d": 3, "F 2p": 3, "Tl 6s": 1, "the rest": 11}}, "structure": {"cell": {"a": 4.438, "c": 31.464}, "sites": [["Tl", "4e", 0, 0, 0.294], ["Tl", "4e", 0, 0, 0.43], ["Ca", "2a", 0, 0, 0], ["Ca", "4e", 0, 0, 0.1415], ["F", "4c", 0, 0.5, 0], ["F", "4e", 0, 0, 0.0707], ["F", "4e", 0, 0, 0.2129], ["F", "8g", 0, 0.5, 0.14]], "relaxed_in": "r²SCAN", "starting_structure": "a calculated one from the Alexandria database"}, "ground_state": {"method": "r²SCAN", "program": "our DFT code", "energy_above_hull_meV_per_atom": 50, "magnetic_order": "none"}, "run_times": {"this_property": ["Our DFT code, r²SCAN single point with density of states, 2 runs (17 atoms, 6×6×6 k-mesh, 13×13×13 k-mesh for the density of states): 51 to 58 s each on 16 vCPUs (Intel Xeon).", "Of these, the runs added for the analysis of the shells (methods run: r²SCAN) used 15 vCPU-minutes.", "Of these, the runs added for the analysis of the band edges (methods run: r²SCAN) used 14 vCPU-minutes.", "A calculation may also rest on runs that weren't added for it."]}}